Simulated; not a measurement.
{"fragment": "Ir(C2H4)", "formula": "IrC2H4", "face": "Ir(111)", "about": "Part of a network of reactions for the thermal atomic layer deposition of Ir on itself. The slab was cut from the crystal at rev-vdW-DF2's lattice (a = 3.859 Å), and is 11.1 Å thick, with its lowest 67% of atoms held. In rev-vdW-DF2's tests of this slab with Cl, CO and an adatom, a finer k-mesh than the energies' moved an energy of adsorption by up to 0.02 eV (1.0%), a wider cell (where the site was the same) by 0.05 eV (2.3%), and more held layers by 0.06 eV (2.9%), where the percentages are of those energies' mean size.", "method": "Plane-wave PAW DFT. rev-vdW-DF2 made the structures and vibrations, from starts that learned potentials proposed, and r²SCAN+rVV10, optB88-vdW and RPBE are single points on those structures. optB88-vdW is close kin to rev-vdW-DF2, so their agreement shows little, and RPBE has no dispersion, so it binds large fragments too weakly. A star marks what is adsorbed. Each fragment is alone in its cell on a clean face, where a film that grows is crowded and rough. Energies are electronic, with no zero-point energy unless they say so. The slab is Ir96, with its lowest 64 atoms held, in a cell of 1.03 nm² by 27.5 Å, with a dipole correction. Its k-mesh is 2×2 shifted for structures and 3×3 shifted for energies, which are extrapolated from a Gaussian smearing of 0.2 eV. Each energy had a search for lower electronic states. rev-vdW-DF2's also tested for a magnet, and the other methods have spin only where it found one. Free molecules and solids were relaxed in rev-vdW-DF2 too, in cells and meshes of their own, and each method has one cutoff for them and the slab. Atoms count as bonded within 1.22 times the sum of their covalent radii plus 0.1 Å, and hollows of different stacking aren't told apart. Wavenumbers are with the slab held still, so by the reduced mass the stretch of a bond to one of its atoms is too low, by up to about half where that atom is much the lighter.", "search": "The learned potential PET-MAD relaxed 112 starts, which were made by docking it at random sites. It then tried 64 changes to the lowest. Another learned potential relaxed 144 more starts. DFT relaxed 3 of the proposed structures.", "known_errors": ["Against 9 binding energies of H, O and small molecules on Ru, Rh and Ir, derived from measurements, the mean absolute error was 0.33 eV (29% of the mean size) in rev-vdW-DF2, 0.49 (43%) in r²SCAN+rVV10, 0.33 (29%) in optB88-vdW and 0.29 (25%) in RPBE. In rev-vdW-DF2, all of them were too strong. RPBE's error is mostly that of NH₃ and two alkanes, which it binds too weakly or not at all. In rev-vdW-DF2, 7 differences between them of over 0.2 eV (0.61 on average) were 25% off, and 100% had the right sign. So rev-vdW-DF2 missed our pass mark (0.2 eV and 25%, with differences under 50% off and 85% right in sign). Trends between faces are barely tested. No measured case had a halogen, a precursor or a large ligand, or was on Mo or a compound.", "In all 26 whole reactions that were checked against tabulated enthalpies (of metal halides, carbonyls and RuO₄), all four methods put the way from the gaseous precursor to the film too far uphill, by a mean 1.6 to 1.9 eV a molecule (47% to 57% of the mean size). Their spread doesn't show this error, and how it's shared among the steps is unknown.", "A random 75 early fragments were searched again, about three times as hard and from another seed. In rev-vdW-DF2 that found a state over 0.1 eV lower (3% of a mean formation energy) in 6 of them, by at most 0.8 eV. The larger ones among them had had about 50 to 65 starts on PET-MAD, where later ones have 112."], "first_starts_that_became_something_else_on_PET-MAD": {"IrH(CH2CH)*": 10, "Ir(CH2CH)* + H*": 1, "IrH(CH2C)* + H*": 1}, "formation_energy_eV": {"reaction": "Ir(solid) + 2 CH4(g) → Ir(C2H4)* + 2 H2(g)", "rev-vdW-DF2": 2.12, "r²SCAN+rVV10": 2.2, "optB88-vdW": 2.04, "RPBE": 2.49, "range": "0.45 eV, 20% of their mean size (0.16 eV without RPBE)", "signs": "agree"}, "in_rev-vdW-DF2": {"bonded": "Ir to 3 Ir", "bonds_to_the_slab_Å": {"Ir1–Ir(s)": [2.45, 2.45, 2.63]}, "own_bonds_Å": {"Ir1–C2": 2.12, "C2–H3": 1.09, "C2–H4": 1.09, "Ir1–C5": 2.12, "C2–C5": 1.43, "C5–H6": 1.09, "C5–H7": 1.09}, "bader_charge_e": 0.1, "bader_charges_e": {"Ir1": 0.16, "C2": -0.14, "H3": 0.05, "H4": 0.05, "C5": -0.12, "H6": 0.05, "H7": 0.05}, "work_function_eV": {"clean": 5.75, "with_it": 4.99}, "d_band_centre_of_the_bonded_atoms_when_clean_eV": -2.13, "largest_move_of_a_slab_atom_Å": 0.13, "wavenumbers_cm-1": "46 51 105 108 130 147 418 476 639 763 827 915 945 1175 1176 1399 1454 3012 3021 3081 3102", "poses_and_their_eV_above_it_on_the_structures_mesh": [["Ir to 3 Ir", 0.0], ["Ir to 3 Ir; C to 1 Ir", 0.62]], "structure_Å": "Ir1 0.00 0.00 1.91; C2 0.03 -0.04 4.03; H3 -0.88 -0.51 4.41; H4 0.96 -0.49 4.38; C5 0.01 1.31 3.58; H6 0.93 1.91 3.58; H7 -0.91 1.90 3.60; Ir(s) -1.47 -0.61 0.05; Ir(s) -0.01 1.86 0.04; Ir(s) 1.47 -0.62 0.05"}, "run_times": ["a search for a fragment's poses with the learned potential PET-MAD (103 atoms): 901 s on 16 vCPUs (Intel Xeon).", "relaxations with a learned potential, and not DFT (103 atoms): 16 s on one shared H100.", "rev-vdW-DF2 relaxation of a slab, 4 runs (96 to 103 atoms): 58 to 424 s each on 16 vCPUs (AMD EPYC).", "rev-vdW-DF2 single point on a slab, with a search for lower electronic states, 3 runs (96 to 103 atoms): 30 to 748 s each on 16 vCPUs (AMD EPYC).", "r²SCAN+rVV10 single point on a slab, with a search for lower electronic states, 2 runs (96 to 103 atoms): 206 to 251 s each on 16 vCPUs (AMD EPYC).", "optB88-vdW single point on a slab, with a search for lower electronic states, 2 runs (96 to 103 atoms): 52 to 89 s each on 16 vCPUs (AMD EPYC).", "RPBE single point on a slab, with a search for lower electronic states, 2 runs (96 to 103 atoms): 39 to 85 s each on 16 vCPUs (AMD EPYC).", "rev-vdW-DF2 force constants of an adsorbate by finite differences in the DFT code, 2 runs (103 atoms): 515 to 853 s each on 16 vCPUs (AMD EPYC)."]}